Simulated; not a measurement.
{"formula": "CaAgBi", "space_group": "P6_3mc", "property": "point defect", "of": {"defect": "Li on Ca's site"}, "method": {"name": "r²SCAN+rVV10 supercell at one k-point, searched from several starting structures in PBEsol, corrected for its size, and set against HSE06's band edges", "program": "VASP 6.6.1, with our DFT code for the band edges and the permittivity, and pydefect 0.10.1 for the correction", "known_error": "Twenty-four acceptors' levels were 0.26 eV from measured ones on average, and mostly too deep; formation energies were 0.5 eV off for Schottky and Frenkel pairs, nearly all in halides, and a like calculation of neutral oxygen vacancies was 0.8 eV off; those tests had no host whose gap r²SCAN closes."}, "notes": ["Charges from +1 to −1 were calculated, in a supercell of 48 atoms whose images lie 9.7 Å apart. There, at one mean-value k-point, away from Γ, VASP relaxed eight defect structures with PBEsol, and then, with r²SCAN+rVV10, the best at each charge that the defect held. A relaxation stops, often at its first step in the second functional, once it is predicted to gain under 4 meV more in the first or 8 meV in the second, and that gain is counted. One that runs out of steps may have up to 50 meV left. The size correction (after Kumagai and Oba) uses a static permittivity of 27 to 34 by axis, from our DFT code's perturbation theory with r²SCAN. That functional gives this crystal a direct gap of only 0.12 eV, so the permittivity is a rough one, from a coarse k-mesh that avoids the points of high symmetry."], "caution": "Some of these results are doubtful; see the notes after them.", "structure": {"cell": {"a": 4.826, "c": 7.761}, "sites": [["Ca", "2a", 0, 0, 0], ["Ag", "2b", "1/3", "2/3", 0.1828], ["Bi", "2b", "1/3", "2/3", 0.7842]], "relaxed_in": "r²SCAN+rVV10", "starting_structure": "a calculated one from the Materials Project"}, "values": {"host_band_gap_eV": 0.13, "stable_charges": [0, -1], "transition_levels": [{"charges": "0/-1", "above_valence_band_eV": 0.0, "below_conduction_band_eV": 0.12, "kind": "shallow acceptor"}], "formation_energy_with_fermi_level_at_valence_band_top_eV": {"0": -0.04, "-1": -0.04}, "formation_energy_with_fermi_level_in_mid_gap_eV": -0.1, "growth_for_these_energies": {"favours_the_defect": "most", "chemical_potentials_from_elements_at_0_K_eV": {"Li": -0.95, "Ca": -1.95}, "in_equilibrium_with": ["elemental Ag", "elemental Bi", "solid LiCaBi from the Materials Project"]}}, "ground_state": {"method": "r²SCAN+rVV10", "program": "our DFT code", "energy_above_hull_meV_per_atom": 0, "magnetic_order": "none"}, "notes_on_the_results": {"notes": ["Aligned by the mean electrostatic potential, HSE06's valence-band top lies 0.10 eV below r²SCAN+rVV10's, and its conduction-band bottom 0.06 eV below r²SCAN+rVV10's, whose gap is 0.09 eV with the supercell's settings. Spin–orbit coupling is left out, and may narrow that gap by up to about 1 eV. Unless it is said below, a deep level stays put while those edges move, so its depth changes by that edge's shift.", "The level (0/−1) is shallow: no deeper state of its hole was found by a search that began in PBEsol, and a hydrogen-like model with a calculated band mass of 0.26 free-electron masses binds it by under 0.01 eV.", "At a charge of −1, it has 6 Ag at 2.97 to 3.82 Å, 6 Bi at 3.22 to 3.52 Å and 2 Ca at 3.71 to 3.88 Å, where Ca had 6 Ag at 3.13 to 3.72 Å, 6 Bi at 3.25 to 3.55 Å and 2 Ca at 3.88 Å.", "When neutral it costs about nothing, so it mixes freely with the host.", "With so narrow a gap in r²SCAN the bands are far from parabolic, so the band mass is rough, and so is a shallow level's depth. Only the nearest neighbours are listed, so longer bonds may be left out.", "The remaining notes are on the crystal's structure and ground state.", "In r²SCAN+rVV10, a gap as narrow as this crystal's is often half the real one, or less.", "Spin–orbit coupling takes the ground state's density of states at the Fermi level from 0.00 to 0.04 per eV per atom."]}, "run_times": {"this_property": ["Our DFT code, r²SCAN single point, 2 runs (6 atoms): 6 s (75 k-points) and 9 s (320 k-points) on 4 vCPUs (AMD EPYC).", "Our DFT code, r²SCAN single point with band energies, 6 runs (6 atoms): from 9 s (196 k-points, bands at 3 k-points) to 20 s (196 k-points, bands at 88 k-points) on 4 vCPUs (AMD EPYC), summing to 73 s.", "Our DFT code, HSE06 single point with band energies, 4 runs (6 atoms, 144 k-points): from 43 s (bands at 2 k-points) to 2.6 min (bands at 13 k-points) on 16 vCPUs (AMD EPYC), summing to 8.4 min.", "Our DFT code, r²SCAN DFPT permittivity and Born charges with their ground state (6 atoms, 75 k-points): 3.6 min on 4 vCPUs (AMD EPYC).", "Our DFT code, r²SCAN DFPT Γ-point phonons with their ground state (6 atoms, 75 k-points): 12 min on 4 vCPUs (AMD EPYC).", "pydefect, finite-size charge corrections, 7 runs: 2 s each on 4 vCPUs, summing to 14 s.", "Its runs, timed or not, include those on the perfect crystal, and any on an element, but not those behind its hull of competing phases."]}}